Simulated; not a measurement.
{"formula": "BiNiO3", "space_group": "P2_1/m", "property": "surface energy and band edges", "of": {"face": "(1 1 0)", "terminations": ["O, with Bi2O at 0.11 Å beneath it as cut", "O, with O at 0.16 Å and 2 Ni at 0.60 Å beneath it as cut"]}, "method": {"name": "r²SCAN+U (U = 2.4 eV on Ni) on a slab, with HSE06 for the band edges that are marked so", "program": "dft", "known_error": "Magnets with a gap are untested, and on ten faces of other crystals ionisation energies were on average 0.8 eV too low in r²SCAN and 0.4 eV off in HSE06, and up to 1.7 and 1.1 too low. No slab in those tests had a U."}, "notes": ["The slab was started in the crystal's magnetic order, and no other was tried at the face.", "The moments are sizes, for each element's outermost atoms, however deep those lie. Each is within a sphere whose radius is about 0.4 of its atom's shortest bond, so a change in that bond at the face changes the value by that alone.", "The slab's two sides differ, so its energy and stress are their means, and any pair of numbers is in the order of the terminations.", "With a U, the d or f electrons at a face may have several states, and no other was sought.", "The slab is bare and stoichiometric. A learned potential (PET-OMat) chose its cut and starting positions, from which r²SCAN+U relaxed it, with its middle held. A reconstruction may have been missed.", "The remaining notes are on the crystal's structure and ground state.", "In our tests on oxides of divalent Mn or Ni, the gap in r²SCAN with a U was mostly too narrow, by up to 1.8 eV.", "r²SCAN+U can choose the wrong magnetic order, or give one to a crystal that really has none."], "caution": "Some of these results are doubtful; see the notes after them.", "structure": {"cell": {"a": 5.318, "b": 7.748, "c": 5.621, "beta": 90.49}, "sites": [["Bi", "2e", 0.0173, 0.25, 0.449], ["Bi", "2e", 0.4704, 0.25, 0.9333], ["Ni", "2a", 0, 0, 0], ["Ni", "2d", 0.5, 0, 0.5], ["O", "2e", 0.6121, 0.25, 0.5728], ["O", "2e", 0.8515, 0.25, 0.0304], ["O", "4f", 0.199, 0.0685, 0.7061], ["O", "4f", 0.3207, 0.0668, 0.1816]], "relaxed_in": "r²SCAN+U (U = 2.4 eV on Ni)", "starting_structure": "a calculated one from the Materials Project", "slab": {"atoms": 100, "thickness_A": 21.9, "surface_cell": {"a": 5.62, "b": 9.4, "gamma": 89.7}}}, "values": {"mean_surface_energy_J_per_m2": 0.95, "ionisation_energy_eV": [4.79, 6.91], "electron_affinity_eV": [3.99, 6.11], "ionisation_energy_hse06_eV": [5.22, 7.4], "electron_affinity_hse06_eV": [3.73, 5.91], "mean_tensile_surface_stress_averaged_over_directions_N_per_m": 0.3, "outer_atoms_move_out_from_slab_middle_A": [{"O": -0.2}, {"O": -0.07}], "moment_within_spheres_of_topmost_atoms_μB": [{"Ni": 1.62}, {"Ni": 1.59}], "their_moment_within_spheres_in_the_crystal_μB": [{"Ni": 1.65}, {"Ni": 1.65}]}, "ground_state": {"method": "r²SCAN+U", "program": "dft", "energy_above_hull_meV_per_atom": 33, "magnetic_order": "antiferromagnetic"}, "notes_on_the_results": {"notes": ["The surface stress isn't converged with thickness: a thinner slab gives 0.6 N/m.", "The cut breaks 11.4 Ni–O (2.04 to 2.10 Å) and 7.6 Bi–O (2.09 to 2.51 Å) bonds per nm², besides 7.6 Bi–O (2.77 to 2.86 Å) contacts, for the two new faces together.", "The values leave out spin–orbit coupling, which takes the crystal's gap from 0.81 to 0.81 eV, and can move both band edges."]}, "run_times": {"this_property": ["The learned potential PET-OMat, first guess at the structure, which DFT may not use (20 atoms): 11 s on 4 vCPUs (AMD EPYC).", "The learned potential PET-OMat, screening and relaxations of candidate slabs, 6 runs: from 96 s (at most 96 atoms, 1 face) to 5.5 min (at most 96 atoms, 13 faces) on 16 vCPUs (AMD EPYC), summing to 20 min.", "r²SCAN+U single point, 27 runs (spin-polarised): from 14 s (20 atoms, 120 k-points) to 28 min (100 atoms, 60 k-points, cell with vacuum) on 16 vCPUs, summing to 2.2 h.", "r²SCAN+U relaxation in a fixed cell, 7 runs (spin-polarised, cell with vacuum): from 66 s (40 atoms, 20 k-points, 7 steps) to 12 min (60 atoms, 49 k-points, 7 steps) on 16 vCPUs, summing to 39 min.", "r²SCAN+U single point with band energies, 5 runs (spin-polarised): from 10 s (20 atoms, 45 k-points, bands at 1 k-point) to 12 min (60 atoms, 110 k-points, bands at 38 k-points, cell with vacuum) on 16 vCPUs, summing to 28 min.", "HSE06 single point with band energies (20 atoms, 45 k-points, bands at 7 k-points, spin-polarised): 69 s on 16 vCPUs (AMD EPYC).", "HSE06 single point, 3 runs (spin-polarised, cell with vacuum): from 8.9 min (60 atoms, 6 k-points) to 15 min (80 atoms, 6 k-points) on 16 vCPUs, summing to 34 min.", "Together these used 67 vCPU-hours.", "These runs were for 6 cuts of its faces together."]}}